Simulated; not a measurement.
{"formula": "LaPd4Bi", "space_group": "F-43m", "property": "plasma frequency and Fermi velocity", "method": {"name": "r²SCAN", "program": "The DFT code and BoltzTraP2 26.3.1", "known_error": "In our tests on 28 metals, its plasma frequencies missed the measured ones by 13% in the median and were mostly too high, most of all in the magnets Fe and FeSn, at 1.7 and 2.6 times the measured."}, "notes": ["BoltzTraP2 interpolated the bands from 72 irreducible k-points. The sums over the Fermi surface are at 300 K, without spin–orbit coupling. The plasma frequency is Drude's, unscreened. All electrons are taken to have one mean free path λ, which isn't calculated. Correlations that make electrons heavier are left out.", "These are the figures of the magnetic order that is given, and can change much with that order."], "caution": "The crystal's structure or ground state is in some doubt; see the notes after the results.", "values": {"plasma_frequency_eV": 2.9, "rms_fermi_velocity_1e5_m_per_s": 2.22, "resistivity_times_mean_free_path_1e-16_ohm_m2": 15.5, "spin_polarisation_of_current_percent": 4}, "structure": {"cell": {"a": 7.766}, "sites": [["La", "4a", 0, 0, 0], ["Pd", "16e", 0.625, 0.625, 0.625], ["Bi", "4c", 0.25, 0.25, 0.25]], "relaxed_in": "r²SCAN", "starting_structure": "a calculated one from the Alexandria database"}, "ground_state": {"method": "r²SCAN", "program": "dft", "energy_above_hull_meV_per_atom": 104, "magnetic_order": "ferromagnetic", "kind_of_order_is_decided_in_this_method": false}, "notes_on_the_results": {"notes": ["The mean plasma frequency is 2.09 eV for the majority spin and 2.01 eV for the minority spin, which add in squares. In these sums the two spins have 0.73 and 0.55 states per eV and atom, with root-mean-square velocities of 2.12 and 2.35 × 10⁵ m/s. With one relaxation time, the current's spin polarisation is 4%, in favour of the majority spin.", "The remaining notes are on the crystal's structure and ground state.", "The magnetic order is undecided, since the lowest states are too close to rank with confidence. DFT often gives a metal weak moments that the real one lacks, so this one's may not be real.", "The moments vanish in a run with spin–orbit coupling, so the magnetic order that is given may exist only without it."]}, "run_times": {"this_property": ["r²SCAN single point with band energies, 2 runs (6 atoms, 9×9×9 k-mesh, spin-polarised): 50 s (bands at 35 k-points) and 64 s (bands at 72 k-points) on 4 vCPUs (Intel Xeon).", "r²SCAN single point with band energies (6 atoms, 9×9×9 k-mesh, bands at 320 k-points, spin-polarised): 22 s on 16 vCPUs (AMD EPYC).", "BoltzTraP2, band interpolation and Boltzmann transport, 2 runs (6 atoms, 8 bands): 4 s (35 irreducible k-points) and 5 s (72 irreducible k-points) on 4 vCPUs (AMD EPYC).", "Together these used 14 vCPU-minutes."]}}